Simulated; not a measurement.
{"formula": "MgAg3Au", "space_group": "Cmcm", "property": "Mössbauer parameters", "of": {"nucleus": "197Au"}, "method": {"name": "r²SCAN", "program": "dft", "known_error": "Those of linear gold(I) were 11 to 38% too small, and those of square-planar gold(III) up to 1.9 mm/s off, most of all where the measured one is near zero."}, "notes": ["Spin–orbit coupling is left out, which can move the gradients at and beside Au. In our tests it moved some heavy elements' by next to nothing, and Bi's in Bi₂Se₃ by over half.", "The line was fitted to shifts from −1.47 to +2.45 mm/s, so one outside that range may be further off."], "structure": {"cell": {"a": 4.103, "b": 21.168, "c": 3.987}, "sites": [["Mg", "4c", 0, 0.1501, 0.25], ["Ag", "4c", 0, 0.5494, 0.25], ["Ag", "4c", 0, 0.7501, 0.25], ["Ag", "4c", 0, 0.9497, 0.25], ["Au", "4c", 0, 0.3508, 0.25]], "relaxed_in": "r²SCAN", "starting_structure": "a calculated one from the Alexandria database"}, "values": {"sites": {"Au": {"isomer_shift_mm_per_s": null, "quadrupole_splitting_mm_per_s": -1.22, "Vzz_1e21_V_per_m2": -11.5, "asymmetry": 0.04, "Vzz_axis": "along b"}}}, "ground_state": {"method": "r²SCAN", "program": "dft", "energy_above_hull_meV_per_atom": 32, "magnetic_order": "none"}, "notes_on_the_results": {"notes": ["The parameters are for atoms at rest. Velocities are for the γ ray of 77.3 keV. The splitting has the sign of eQVzz, for the ground level's tabulated quadrupole moment Q of +547 mb (Stone, IAEA, INDC(NDS)-0833, 2021).", "At Au the isomer shift comes out as +2.81 mm/s.", "At Au, a coarser mesh of k-points changes the quadrupole splitting by 0.06 mm/s.", "By Löwdin's projections in the DFT code, Au's d orbitals hold 9.82 electrons, and dxy + dx²−y² − (dxz + dyz)/2 − dz² is +0.01, with z along the axis of Vzz. These counts move charge from anions to cations, so they compare only between sites with like neighbours, and to about 0.03 electron. A positive imbalance makes Vzz more positive, but uneven p orbitals, which aren't counted, often outweigh it.", "The isomer shift is against a source in Pt, from the density at the nucleus by a straight line that is fitted to the measured shifts of 12 sites. It misses those by nearly a fifth of their range, so the shift isn't given as a value."]}, "run_times": {"this_property": ["r²SCAN single point with electric field gradients (10 atoms, 2,340 k-points): 65 s on 16 vCPUs (Intel Xeon).", "r²SCAN single point with electric field gradients on a coarser k-mesh as a check (10 atoms, 1,024 k-points): 25 s on 4 vCPUs (AMD EPYC).", "r²SCAN single point (10 atoms, 528 k-points): 37 s on 4 vCPUs (AMD EPYC).", "Together these used 21 vCPU-minutes."]}}